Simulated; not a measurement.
{"property": "XPS core-level shifts at a defect", "host": "zinc-blende CdTe", "formula": "CdTe", "space_group": "F-43m", "defect": "Ag on a site of Cd next to a vacancy of Te", "symbol": "Ag_Cd–v_Te(+1)", "charge": 1, "series": ["Core-level shifts of Ag in zinc-blende CdTe", "Core-level shifts of the host's atoms around a guest on a site of Cd next to a vacancy of Te in zinc-blende CdTe"], "method": "Every value is calculated by DFT, and not measured, in the plane-wave PAW program VASP 6.6.1. The cell has 216 sites, on a lattice from r²SCAN in our DFT code, with one mean-value k-point, a cutoff of 320 eV and the PAW files Ag, Cd and Te_GW. The start is the lowest state of this charge in an earlier search of many sites, shapes and spins, in r²SCAN and HSE06. Its relaxation is in the meta-GGA r²SCAN, as a closed shell. That state's bonds, charges and core levels are used to choose at most three atoms, within 5.5 Å of the defect. On that structure, r²SCAN, the screened hybrid HSE06 and the GGA PBEsol give each one's binding energy as the difference of two total energies (ΔSCF), without and with a whole core hole. Its electron leaves the cell, the valence electrons relax, and the atoms and the other core electrons are held. The hole has no spin, and there is no spin–orbit coupling. Such an energy holds a constant of the PAW file, so only its shift is given, from a reference in the same supercell. Our own code aligns each cell with the perfect one by its far atoms' core levels, and takes out the potential of a charged defect's images, as Kumagai and Oba's point charges (Phys. Rev. B 89, 195205) in the crystal's calculated static permittivity. Bader charges are from critic2, with the smooth valence density summed in the whole density's basins, so they can differ from all-electron ones. The warm-ups start from neutral atoms' density, which in a charged cell draws a harmless warning from VASP's mixer (BRMIX).", "definitions": "A positive shift is to a higher binding energy. It's that between two peaks of one sample, with one Fermi level, in the limit of few defects. A defect that moves the Fermi level also moves all the peaks together, which isn't counted. A charged defect's own potential is counted, with no screening by free carriers or by a nearby defect of the other sign. The initial-state part is from the Kohn–Sham core level in the ground state, and the screening part is the rest, which is negative where the electrons screen the hole better than at the reference. The final state is the one that an SCF with a closed shell reached, and there are no satellites, widths or intensities. Few atoms lie beside a dilute defect, so a shift doesn't show that its peak could be seen. A small v is a vacancy.", "lab_check": "This method missed its lab check, whose mark was a mean miss of 25%. On 36 shifts of a host's atom with one or two known bonds changed, r²SCAN's mean miss was 0.63 eV, or 56% of the measured shifts' mean size (59% in HSE06 and 52% in PBEsol). Of the 34 that were measured at 0.3 eV or more, it gave 33 the right sign and 1 almost no shift, but it gave the smaller shift of Si–H in silicon the wrong sign. All are lines of O, C, Si, Ge or As, so no metal's line was checked, and none was measured at a lone defect in a bulk crystal. They are of the same bond at a surface, at an interface or in a film, where its strain, screening and charge differ. Our shift was too large in 13 of the 14 where our defect was charged (mostly O–H), and too small in 15 of the 22 where it was neutral. On 6 shifts between two forms of a guest, mostly in heavily doped or implanted samples, r²SCAN's mean miss was 2.55 eV (89%), with every sign right. Most of that miss is from two shifts in SiO₂ between forms of opposite charge, which it made about 2.5 times too large.", "known_error": "In our tests in r²SCAN, a cell about twice as large moved 35 shifts at 16 charged defects by a mean 0.02 eV (1.5% of their mean size) and at most 0.08, and 12 shifts at 6 neutral ones by a mean 0.04 eV (6%) and at most 0.15, at a deep defect in silicon. A cutoff of 600 eV with harder PAW files for the light elements moved 20 shifts by a mean 0.01 eV (0.7%). Like atoms' core levels in the perfect cells differ by up to 0.04 eV, and mostly by under 0.01, so a shift of under 0.1 eV means little. Searching 61 defects again, with three times the random moves, found a lower state at 7 of their 183 stable charges (4%).", "lines": [{"line": "Ag 3d", "atom": "Ag1", "which": "the defect's own Ag", "neighbours_in_r²SCAN": "3 Te at 2.71 Å", "Bader_charge_in_r²SCAN_e": 0.12, "against": "the line of Ag_Cd(-1) in the same crystal", "shift_eV": {"r²SCAN": 0.83, "HSE06": 0.85, "PBEsol": 0.74}, "agreement_between_methods": "The three methods agree on the sign. They span 0.11 eV, or 14% of their mean size.", "parts_in_r²SCAN_eV": {"initial_state": 0.69, "screening": 0.14}, "alignment_and_images_included_in_r²SCAN_eV": 0.33, "reference_sites_in_r²SCAN": [{"neighbours": "4 Te at 2.79 Å", "Bader_charge_e": 0.14}]}, {"line": "Te 3d", "atom": "Te4", "which": "the Te whose bonds the defect changes most, or one of several such, which is on or near a site of its own, 2.7 Å from the nearest part of the defect", "neighbours_in_r²SCAN": "1 Ag at 2.71 Å and 3 Cd at 2.80 to 2.82 Å", "Bader_charge_in_r²SCAN_e": -0.53, "against": "the line of Te in the perfect crystal", "shift_eV": {"r²SCAN": 0.04, "HSE06": 0.02, "PBEsol": 0.05}, "agreement_between_methods": "The three methods agree that it's within 0.1 eV of zero. They span 0.03 eV.", "parts_in_r²SCAN_eV": {"initial_state": 0.02, "screening": 0.02}, "alignment_and_images_included_in_r²SCAN_eV": 0.14, "reference_sites_in_r²SCAN": [{"neighbours": "4 Cd at 2.84 Å", "Bader_charge_e": -0.6}]}, {"line": "Cd 3d", "atom": "Cd6", "which": "the Cd whose bonds the defect changes most, or one of several such, which is on or near a site of its own, 3.5 Å from the nearest part of the defect", "neighbours_in_r²SCAN": "3 Te at 2.76 to 2.77 Å", "Bader_charge_in_r²SCAN_e": 0.57, "against": "the line of Cd in the perfect crystal", "shift_eV": {"r²SCAN": 0.75, "HSE06": 0.78, "PBEsol": 0.7}, "agreement_between_methods": "The three methods agree on the sign. They span 0.08 eV, or 11% of their mean size.", "parts_in_r²SCAN_eV": {"initial_state": 0.67, "screening": 0.08}, "alignment_and_images_included_in_r²SCAN_eV": 0.14, "reference_sites_in_r²SCAN": [{"neighbours": "4 Te at 2.84 Å", "Bader_charge_e": 0.6}]}], "structure_in_r²SCAN": {"shape": "One Ag lies 0.65 Å from a 4-fold site of Cd, with 3 Te at 2.71 Å. A 4-fold site of Te is empty, 3.49 Å from the Ag.", "largest_force_eV_per_Å": 0.02, "triplet_above_the_closed_shell_at_this_structure_and_k_point_eV": 1.63, "nearest_and_most_shifted_atoms": {"columns": "atom, x, y and z (Å from the defect's middle), Bader charge (e), and initial-state shift (eV; Ag 3d, Cd 3d and Te 3d) from its own site in the perfect crystal, or for one of the defect's own atoms from its reference", "rows": ["Ag1 1.006 1.007 -1.008 +0.12 +0.69", "Te2 -1.034 2.266 -2.265 -0.53 +0.01", "Te3 2.267 -1.033 -2.265 -0.53 +0.01", "Te4 2.263 2.264 1.035 -0.53 +0.02", "Cd5 -3.041 -3.039 -1.066 +0.57 +0.66", "Cd6 1.068 -3.041 3.043 +0.57 +0.67", "Cd7 -3.041 1.069 3.044 +0.57 +0.66", "Cd8 3.897 3.898 -0.589 +0.60 +0.06", "Cd9 0.592 3.900 -3.898 +0.60 +0.06", "Cd10 3.900 0.592 -3.899 +0.60 +0.06", "Te11 -4.309 -4.309 1.043 -0.59 +0.41", "Te12 -4.309 -1.042 4.311 -0.59 +0.41", "Te13 -1.041 -4.310 4.311 -0.59 +0.41", "Cd14 -2.601 0.683 -3.966 +0.60 +0.15", "Cd15 0.685 -2.601 -3.966 +0.60 +0.15", "Cd16 -2.601 3.967 -0.682 +0.60 +0.15", "Te17 -0.946 -4.318 -2.324 -0.58 +0.36", "Te18 -0.947 2.327 4.323 -0.58 +0.36"]}, "references": {"Ag_Cd(-1)": "One Ag lies on a 4-fold site of Cd, with 4 Te at 2.79 Å."}, "primitive_cell_Å": ["3.2787 -3.2787 0.0000", "-3.2787 0.0000 -3.2787", "3.2787 3.2787 0.0000"], "supercell_matrix": [[-3, -6, -3], [-3, 0, 3], [-3, 0, -3]], "nearest_image_Å": 19.7}, "run_times": ["r²SCAN relaxation in VASP, with core levels and a triplet's single point, 2 runs (215 to 216 atoms): 3,349 to 3,486 s each on 16 vCPUs (AMD EPYC).", "r²SCAN relaxation of the perfect cell in VASP, with core levels (216 atoms): 1,719 s on 16 vCPUs (AMD EPYC).", "r²SCAN single point in VASP, and its Bader charges in critic2, 3 runs (215 to 216 atoms): 1,211 to 2,111 s each on 16 vCPUs (AMD EPYC, Intel Xeon).", "r²SCAN single points without a core hole and with each, in VASP, from a semilocal warm-up, 4 runs (215 to 216 atoms): 1,744 to 9,672 s each on 16 vCPUs (AMD EPYC, Intel Xeon).", "HSE06 single point without a core hole, in VASP, from a semilocal warm-up, 3 runs (215 to 216 atoms): 4,945 to 8,362 s each on 16 vCPUs (AMD EPYC, Intel Xeon).", "HSE06 single point with a core hole, in VASP, from a semilocal warm-up, 6 runs (215 to 216 atoms): 4,794 to 10,506 s each on 16 vCPUs (AMD EPYC, Intel Xeon).", "PBEsol single points without a core hole and with each, in VASP, from a semilocal warm-up, 4 runs (215 to 216 atoms): 1,318 to 3,867 s each on 16 vCPUs (AMD EPYC, Intel Xeon).", "PBEsol single point without a core hole, in VASP, from a semilocal warm-up (216 atoms): 646 s on 16 vCPUs (Intel Xeon)."]}